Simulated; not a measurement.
{"material": "P-6m2 TaN(11-20) on Cmcm TiSi₂(010)", "family": "joints between two conductors", "design": {"substrate": "TiSi2 Cmcm", "film": "TaN P-6m2", "fit": 1}, "method": "One abrupt interface between two stoichiometric slabs in vacuum, at 0 K, with the film strained to the substrate. Each crystal was relaxed beforehand in r²SCAN+rVV10 in VASP. The learned potential PET-MAD ranked its faces and endings, and with D3 chose the arrangement, and but for a ferromagnet set the film's thinning and inner displacements and each slab's far face, which DFT holds as they are. r²SCAN+rVV10 in our DFT code (PAW, 480 eV, dipole correction) relaxed up to 6 Å on each side of the interface, and the same atoms of each slab alone, for up to three pairs of endings. The values are those of the pair with the highest work of separation less what its two cuts cost in the potential.", "check_against_measurements": {"summary": "The works were compared with published values for 30 pairs. The 6 pairs of solid elements, whose values rest on estimated surface energies, were 0.27 J/m² off (root mean square), but the 24 of a metal on a carbide, nitride or boride, mostly measured as liquid drops and then raised by 28% (the median by which the solid metals' calculated surface energies exceed their liquids' measured surface tensions), were 1.3 J/m² too high on average, and their differences hardly beat predicting none (1.15 against 1.26 J/m²). The work functions of 41 faces, nearly all of elements, were 0.31 eV off, and 0.11 eV too low on average. Works between other compounds, and the distance, are unchecked. About a fifth of the library was added after this comparison: most of its magnets, ordered alloys and semimetals, every crystal of over 24 atoms, and those with Pr, Nd or a noble gas.", "properties": {"work of separation": {"bar": "missed, with an error in a change of 1.18 J/m², against a bar of 0.45 and 1.44 for predicting no change", "least_change_taken_as_resolved": "1.45 J/m²"}, "contact potential": {"bar": "missed, with an error in a change of 0.41 eV, against a bar of 0.30 and 0.82 for predicting no change", "least_change_taken_as_resolved": "0.45 eV"}}}, "known_limit": "Where a line on other endings gives only their values, their warnings weren't printed. Such an ending may have a field, charge in its bands, next to no gap or rearranged atoms, as about half of those in a test of junctions did.", "warnings": ["Nothing tests whether the two crystals would react, or whether this interface could be grown. Other faces, endings or oxygen contents can give very different values."], "substrate": {"formula": "TiSi2", "space_group": "Cmcm", "lattice_lengths_A": [3.522, 13.501, 3.563], "face": "(010)", "cells_in_the_ending": 1, "outer_planes_before_relaxing": "Ti, Si at 0.6 Å, Si at 2.2 Å, Ti at 2.8 Å", "bare_work_function_eV": 3.88}, "film": {"formula": "TaN", "space_group": "P-6m2", "lattice_lengths_A": [2.931, 2.931, 2.881], "face": "(11-20)", "cells_in_the_ending": 1, "outer_planes_before_relaxing": "TaN, TaN at 1.5 Å, TaN at 2.9 Å", "bare_work_function_eV": 4.69}, "fit": "5 cells of TaN(11-20) on 6 of TiSi₂(010), with [1-10-2] along [20-1], in 75.3 Å² and 152 atoms; the film is strained by +3.0% and +0.0% in the plane and −0.5% along its normal", "values": {"work_of_separation_J_per_m2": 3.6, "shortest_distance_across_A": 1.81, "contact_potential_eV": 0.81}, "standard_errors": {}, "definitions": {"work_of_separation_J_per_m2": "The energy to part the interface into two relaxed slabs, with the film still strained.", "shortest_distance_across_A": "The shortest distance between an atom of the substrate and one of the film.", "contact_potential_eV": "The film's work function less the substrate's, on the bare faces that join."}, "search": ["the learned potential PET-MAD, with D3's dispersion, relaxed 30 placings of 3 pairs of endings, and has a work of separation of 3.98 J/m² for this one", "TiSi₂ ends, before relaxing and in one cell of its face, in Ti, Si at 0.6 Å, Si at 2.2 Å, Ti at 2.8 Å", "TaN ends, before relaxing and in one cell of its face, in TaN, TaN at 1.5 Å, TaN at 2.9 Å"], "other_endings": ["in the same DFT with TiSi₂ ending in Si, Ti at 0.6 Å, Si₂ at 2.6 Å, which ranks 0.28 J/m² behind: contact potential +0.45 eV and work of separation 3.19 J/m²", "in the same DFT with TiSi₂ ending in Si₂, Ti at 2.0 Å, Si at 2.6 Å, which ranks 0.40 J/m² behind: contact potential −0.60 eV and work of separation 3.18 J/m²"], "bonding": "shortest distance across 1.81 Å (N–Si, the film's atom first); contacts within 1.17 times their covalent radii and 0.7 Å of both atoms' shortest: N–Si 1.3 per nm² at 1.81 Å, N–Ti 5.3 per nm² at 2.02–2.43 Å, Ta–Ti 5.3 per nm² at 2.54–3.06 Å, Ta–Si 5.3 per nm² at 2.60–2.88 Å", "structure": {"cell_A": [[7.045, 3.563, 0.0], [-7.045, 7.127, 0.0], [0.0, 0.0, 38.4]], "symbols": "Si Si Ti Si Si Ti Si Si Ti Si Si Ti Si Si Ti Si Si Ti Si Si Ti Si Si Ti Si Si Ti Si Si Ti Si Si Ti Si Si Ti Si Si Ti Si Si Ti Si Si Ti Si Si Ti Si Si Ti Si Si Ti Si Si Ti Si Si Ti Si Si Ti Si Si Ti Si Si Ti Si Si Ti Ta N Ta N Ta N Ta N Ta N Ta N Ta N Ta N Ta N Ta N Ta N Ta N Ta N Ta N Ta N Ta N Ta N Ta N Ta N Ta N Ta N Ta N Ta N Ta N Ta N Ta N Ta N Ta N Ta N Ta N Ta N Ta N Ta N Ta N Ta N Ta N Ta N Ta N Ta N Ta N", "substrate_atoms": 72, "positions_from_the_learned_potential_A": [[-3.53, 4.46, 7.44], [-1.76, 6.24, 7.46], [-1.76, 4.46, 9.47], [-3.53, 6.24, 9.96], [-0.0, 4.45, 11.58], [-1.76, 6.24, 12.2], [-1.75, 4.46, 14.15], [-3.54, 6.24, 14.18], [-3.54, 4.47, 16.08], [-1.83, 6.12, 16.84], [-1.82, 4.68, 19.32], [0.03, 6.29, 18.56], [-3.53, 8.02, 7.44], [5.28, 2.68, 7.46], [-1.76, 8.02, 9.47], [3.52, 2.67, 9.96], [-0.0, 8.02, 11.58], [-1.76, 9.8, 12.2], [-1.79, 8.0, 14.16], [3.52, 2.67, 14.2], [-3.57, 8.01, 16.17], [-1.8, 9.74, 16.87], [-1.92, 7.88, 18.51], [-0.1, 9.59, 18.9], [-0.0, 0.89, 7.44], [1.76, 2.68, 7.46], [1.76, 0.89, 9.47], [-0.0, 2.67, 9.96], [-3.52, 8.02, 11.58], [1.76, 2.67, 12.2], [1.74, 0.89, 14.16], [0.01, 2.69, 14.19], [-0.03, 0.92, 16.16], [1.78, 2.7, 16.86], [1.55, 0.89, 18.38], [3.52, 2.6, 19.13], [-0.0, 4.46, 7.44], [1.76, 6.24, 7.46], [1.76, 4.46, 9.47], [-0.0, 6.24, 9.96], [3.52, 4.45, 11.58], [1.76, 6.24, 12.2], [1.79, 4.46, 14.15], [-0.0, 6.24, 14.16], [0.08, 4.48, 16.12], [1.84, 6.23, 16.59], [1.94, 4.57, 18.31], [3.67, 6.36, 18.68], [-0.0, 8.02, 7.44], [-5.29, 6.24, 7.46], [1.76, 8.02, 9.47], [-0.0, 9.8, 9.96], [-3.52, 4.45, 11.58], [-5.28, 6.24, 12.2], [1.75, 8.02, 14.13], [-0.02, 9.79, 14.18], [-0.06, 7.98, 16.11], [-5.39, 6.24, 16.69], [1.74, 7.96, 18.2], [-3.79, 6.17, 18.69], [3.52, 4.46, 7.44], [-1.76, 2.68, 7.46], [5.28, 4.46, 9.47], [3.52, 6.24, 9.96], [-0.0, 0.89, 11.58], [-1.76, 2.67, 12.2], [5.29, 4.46, 14.16], [3.54, 6.24, 14.18], [3.6, 4.44, 16.17], [-1.64, 2.86, 16.9], [5.42, 4.52, 18.3], [0.19, 3.01, 19.29], [2.15, 2.69, 30.96], [0.36, 1.63, 30.92], [-5.54, 7.47, 29.66], [1.02, 4.03, 29.64], [2.2, 2.83, 28.15], [0.32, 1.53, 28.13], [-5.55, 7.46, 26.71], [1.03, 4.03, 26.7], [2.2, 2.83, 25.24], [0.32, 1.53, 25.25], [-5.54, 7.47, 23.8], [1.02, 4.01, 23.83], [2.18, 2.81, 22.32], [0.3, 1.5, 22.35], [-5.53, 7.48, 20.9], [0.92, 3.96, 21.05], [-2.08, 9.11, 30.96], [-3.87, 8.04, 30.92], [-2.72, 6.76, 29.66], [3.84, 3.31, 29.64], [-2.02, 9.25, 28.15], [-3.91, 7.94, 28.13], [-2.73, 6.75, 26.71], [3.85, 3.32, 26.7], [-2.02, 9.25, 25.23], [-3.9, 7.95, 25.25], [-2.71, 6.76, 23.82], [3.85, 3.31, 23.81], [-1.99, 9.27, 22.29], [-3.89, 7.96, 22.35], [-2.69, 6.75, 20.99], [3.84, 3.32, 21.0], [-0.67, 3.41, 30.96], [4.58, 5.9, 30.92], [5.73, 4.62, 29.66], [-1.79, 4.74, 29.64], [-0.61, 3.55, 28.15], [4.55, 5.8, 28.13], [5.72, 4.61, 26.71], [-1.79, 4.75, 26.7], [-0.62, 3.54, 25.25], [4.54, 5.81, 25.24], [5.71, 4.6, 23.79], [-1.81, 4.73, 23.83], [-0.65, 3.48, 22.36], [4.49, 5.76, 22.3], [5.66, 4.54, 20.87], [-1.8, 4.82, 21.16], [-3.49, 4.12, 30.96], [1.77, 6.62, 30.92], [2.91, 5.34, 29.66], [-4.61, 5.45, 29.64], [-3.43, 4.26, 28.15], [1.73, 6.51, 28.13], [2.91, 5.33, 26.71], [-4.61, 5.46, 26.7], [-3.44, 4.26, 25.23], [1.73, 6.53, 25.24], [2.9, 5.32, 23.79], [-4.62, 5.45, 23.79], [-3.47, 4.26, 22.28], [1.74, 6.51, 22.28], [2.79, 5.15, 20.89], [-4.48, 5.64, 20.97], [0.74, 8.4, 30.96], [-1.05, 7.33, 30.92], [0.1, 6.05, 29.66], [-0.39, 9.73, 29.64], [0.79, 8.53, 28.15], [-1.09, 7.23, 28.13], [0.09, 6.04, 26.71], [-0.38, 9.74, 26.7], [0.8, 8.54, 25.22], [-1.08, 7.24, 25.25], [0.1, 6.05, 23.82], [-0.37, 9.73, 23.78], [0.83, 8.57, 22.24], [-1.02, 7.27, 22.33], [0.04, 5.87, 21.05], [-0.28, 9.84, 20.93]], "relaxed_positions_A": [[-3.53, 4.46, 7.44], [-1.76, 6.24, 7.46], [-1.76, 4.46, 9.47], [-3.53, 6.24, 9.96], [-0.0, 4.45, 11.58], [-1.76, 6.24, 12.2], [-1.76, 4.46, 14.19], [-3.54, 6.23, 14.19], [-3.56, 4.46, 16.1], [-1.85, 6.12, 16.9], [-1.81, 4.64, 19.41], [-0.01, 6.29, 18.6], [-3.53, 8.02, 7.44], [5.28, 2.68, 7.46], [-1.76, 8.02, 9.47], [3.52, 2.67, 9.96], [-0.0, 8.02, 11.58], [-1.76, 9.8, 12.2], [-1.79, 8.01, 14.19], [3.52, 2.67, 14.21], [-3.57, 8.01, 16.19], [-1.82, 9.76, 16.91], [-1.92, 7.92, 18.51], [-0.12, 9.69, 18.97], [-0.0, 0.89, 7.44], [1.76, 2.68, 7.46], [1.76, 0.89, 9.47], [-0.0, 2.67, 9.96], [-3.52, 8.02, 11.58], [1.76, 2.67, 12.2], [1.75, 0.89, 14.19], [0.0, 2.69, 14.2], [-0.04, 0.93, 16.21], [1.78, 2.69, 16.91], [1.61, 0.91, 18.44], [3.55, 2.67, 19.18], [-0.0, 4.46, 7.44], [1.76, 6.24, 7.46], [1.76, 4.46, 9.47], [-0.0, 6.24, 9.96], [3.52, 4.45, 11.58], [1.76, 6.24, 12.2], [1.77, 4.45, 14.18], [-0.01, 6.24, 14.18], [0.05, 4.46, 16.13], [1.79, 6.24, 16.69], [1.87, 4.57, 18.36], [3.57, 6.38, 18.75], [-0.0, 8.02, 7.44], [-5.29, 6.24, 7.46], [1.76, 8.02, 9.47], [-0.0, 9.8, 9.96], [-3.52, 4.45, 11.58], [-5.28, 6.24, 12.2], [1.75, 8.02, 14.17], [-0.03, 9.79, 14.2], [-0.08, 8.01, 16.14], [-5.38, 6.24, 16.75], [1.69, 8.0, 18.28], [-3.77, 6.19, 18.76], [3.52, 4.46, 7.44], [-1.76, 2.68, 7.46], [5.28, 4.46, 9.47], [3.52, 6.24, 9.96], [-0.0, 0.89, 11.58], [-1.76, 2.67, 12.2], [5.28, 4.46, 14.2], [3.54, 6.24, 14.18], [3.56, 4.45, 16.18], [-1.69, 2.85, 16.97], [5.34, 4.54, 18.37], [0.23, 2.96, 19.39], [2.2, 2.68, 31.02], [0.41, 1.61, 30.99], [-5.48, 7.46, 29.73], [1.08, 4.01, 29.71], [2.26, 2.82, 28.21], [0.37, 1.51, 28.2], [-5.49, 7.45, 26.77], [1.08, 4.02, 26.77], [2.26, 2.82, 25.31], [0.38, 1.51, 25.32], [-5.48, 7.45, 23.86], [1.07, 3.99, 23.88], [2.25, 2.8, 22.38], [0.37, 1.5, 22.41], [-5.46, 7.44, 20.98], [0.98, 3.93, 21.09], [-2.02, 9.09, 31.02], [-3.81, 8.02, 30.99], [-2.67, 6.74, 29.73], [3.9, 3.3, 29.71], [-1.97, 9.23, 28.21], [-3.85, 7.92, 28.2], [-2.67, 6.74, 26.77], [3.9, 3.31, 26.77], [-1.96, 9.24, 25.3], [-3.84, 7.93, 25.32], [-2.66, 6.75, 23.88], [3.9, 3.28, 23.86], [-1.94, 9.26, 22.35], [-3.82, 7.96, 22.42], [-2.6, 6.73, 21.04], [3.88, 3.31, 21.07], [-0.62, 3.39, 31.02], [4.64, 5.89, 30.99], [5.79, 4.61, 29.73], [-1.74, 4.72, 29.71], [-0.56, 3.53, 28.21], [4.6, 5.79, 28.2], [5.78, 4.6, 26.77], [-1.73, 4.73, 26.77], [-0.56, 3.53, 25.31], [4.6, 5.79, 25.32], [5.77, 4.59, 23.86], [-1.75, 4.71, 23.88], [-0.59, 3.46, 22.41], [4.55, 5.77, 22.39], [5.69, 4.56, 20.95], [-1.73, 4.8, 21.22], [-3.43, 4.1, 31.02], [1.82, 6.6, 30.99], [2.97, 5.32, 29.73], [-4.56, 5.44, 29.71], [-3.38, 4.24, 28.21], [1.78, 6.5, 28.2], [2.96, 5.31, 26.77], [-4.55, 5.44, 26.77], [-3.38, 4.25, 25.3], [1.79, 6.51, 25.31], [2.95, 5.31, 23.87], [-4.56, 5.43, 23.84], [-3.4, 4.25, 22.34], [1.79, 6.53, 22.37], [2.87, 5.16, 21.01], [-4.41, 5.64, 21.03], [0.79, 8.38, 31.02], [-1.0, 7.31, 30.99], [0.15, 6.03, 29.73], [-0.33, 9.71, 29.71], [0.85, 8.52, 28.21], [-1.03, 7.21, 28.2], [0.14, 6.02, 26.77], [-0.32, 9.72, 26.77], [0.85, 8.53, 25.29], [-1.02, 7.22, 25.32], [0.15, 6.04, 23.88], [-0.31, 9.71, 23.84], [0.88, 8.56, 22.32], [-0.96, 7.27, 22.41], [0.12, 5.86, 21.1], [-0.23, 9.85, 21.02]], "largest_force_eV_per_A": 0.043}, "run_times": ["structure search with the learned potential PET-MAD and D3 (152 atoms): 250 s on 16 vCPUs (AMD EPYC).", "r²SCAN+rVV10 relaxation of a slab in our DFT code, 7 runs (72 to 152 atoms): 37 to 251 s each on 16 vCPUs (AMD EPYC, Intel Xeon).", "r²SCAN+rVV10 single point of a slab in our DFT code, 7 runs (72 to 152 atoms): 34 to 230 s each on 16 vCPUs (AMD EPYC, Intel Xeon)."]}